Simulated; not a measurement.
{"formula": "Y8CuSe4S3", "space_group": "R-3m", "property": "Bader charges", "method": {"name": "r²SCAN, with Bader's analysis of the density", "program": "our DFT code", "known_error": "In our tests on over 100 crystals, our DFT code's and VASP's mean charges of an element differed by 0.01 e in the median, and by about 0.3 e at most, in perchlorates, where our DFT code's match a calculation with all the electrons."}, "notes": ["Sites are numbered by element in the order of the structure's list, and are given only where an element's atoms differ by 0.05 e or more.", "A Bader charge is not an oxidation state: in a salt it's usually smaller, and in an alloy it also counts how the atoms share the space.", "Our own script averages the atoms' charges, and gives any maximum of the density on a bond between two like atoms of a non-metal or metalloid to those atoms.", "Electrons between the atoms, as in an electride, count as an atom's unless the density has a maximum there."], "values": {"mean_charges_e": {"Y": 1.71, "Cu": -2.25, "Se": -1.56, "S": -1.72}, "charges_of_unlike_sites_e": {"Y1": 1.75, "Y2": 1.69, "Se1": -1.51, "Se2": -1.57}, "mean_basin_volumes_Å3": {"Y": 15.9, "Cu": 29.9, "Se": 31.5, "S": 27.7}}, "structure": {"cell": {"a": 7.99, "c": 19.879}, "sites": [["Y", "6c", 0, 0, 0.2567], ["Y", "18h", 0.1634, 0.8366, 0.077], ["Cu", "3a", 0, 0, 0], ["Se", "3b", 0, 0, 0.5], ["Se", "9d", 0.5, 0, 0.5], ["S", "9e", 0.5, 0, 0]], "relaxed_in": "r²SCAN", "starting_structure": "a calculated one from the Alexandria database"}, "ground_state": {"method": "r²SCAN", "program": "our DFT code", "energy_above_hull_meV_per_atom": 8, "magnetic_order": "none"}, "run_times": {"this_property": ["Our DFT code, r²SCAN single point with Bader charges (16 atoms, 700 k-points): 26 s on 16 vCPUs (AMD EPYC)."]}}